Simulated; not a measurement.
{"formula": "K2RhPu3O12", "space_group": "P1", "property": "orbital make-up of the electronic states", "method": {"name": "r²SCAN+U (U = 1 eV on Pu), with Löwdin's projections of the states", "program": "dft", "known_error": "We haven't tested it with a U on an f shell, and without a U another choice of orbitals often changes a share by 10 to 60% of itself, and typically moves a centre by 0.1 eV, or by 0.3 for an early metal's d and 0.7 for a metal's p."}, "notes": ["The DFT code projects the states on free atoms' orbitals, made orthogonal by Löwdin's method, and our own script averages over energy, so counts and shares are approximate.", "A shell's centre is the mean energy of the middle 80% of its filled states, over all its element's atoms, and its marks are the means around their 10% and 90% points. Its count includes its share of the bonds, so a formally empty shell has one too.", "What a shell has below the lowest energy that is counted, as in the 2s bands of N, O and F, is left out, so its count can be short.", "Energies are from the valence-band top, and states are counted down to −12 eV, or −17 for K 3p. A shell may have gaps between its marks, so its centre is a mean and needn't be a level. Weight in a distant band can pull a mark far out, and the centre too.", "The U lowers the filled states of the shell that it acts on and raises the empty ones, so these figures depend on its size.", "In reality the 5f states of Pu are much changed by spin–orbit coupling and by correlation, which are left out, so their figures are only a rough guide.", "The shares of the highest filled and the lowest empty state are means over any states that are degenerate with them. Those within 0.3 eV can differ, since a flatter band nearby can outweigh that state.", "The rest of the states lies in shells that aren't named, such as most elements' outer s, or in no orbital, as between the atoms. Most metals' empty p shells aren't projected on, so their neighbours' counts and shares take in part of that weight.", "The d shell of Pu is wide enough to take in part of the neighbours' states, so its weight in the filled states can be too high.", "The remaining notes are on the crystal's structure and ground state.", "With spin–orbit coupling a gap in r²SCAN+U is usually too narrow, so it needn't be nearer the real one than the gap without.", "r²SCAN+U can choose the wrong magnetic order, or give one to a crystal that really has none.", "With a U, an order of the f orbitals can distort a crystal far more than it really does."], "caution": "The crystal's structure or ground state is in some doubt; see the notes after the results.", "values": {"filled_shells": {"K 3p": {"electrons_per_atom": 6.0, "centre_eV": -12.98, "lower_mark_eV": -13.1, "upper_mark_eV": -12.9}, "Rh 4d": {"electrons_per_atom": 7.0, "centre_eV": -2.74, "lower_mark_eV": -5.8, "upper_mark_eV": -0.4}, "Pu 6d": {"electrons_per_atom": 1.5, "centre_eV": -4.27, "lower_mark_eV": -5.5, "upper_mark_eV": -2.5}, "Pu 5f": {"electrons_per_atom": 4.8, "centre_eV": -2.53, "lower_mark_eV": -4.2, "upper_mark_eV": -0.9}, "O 2p": {"electrons_per_atom": 4.5, "centre_eV": -3.33, "lower_mark_eV": -5.3, "upper_mark_eV": -1.4}}, "shares_within_0.3_eV_of_the_valence_band_top_percent": {"Rh 4d": 48, "O 2p": 37, "Pu 5f": 10, "Pu 6d": 2, "the rest": 2}, "shares_within_0.3_eV_of_the_conduction_band_bottom_percent": {"Pu 5f": 74, "O 2p": 17, "Rh 4d": 5, "Pu 6d": 1, "the rest": 4}, "shares_of_the_highest_filled_state_percent": {"Rh 4d": 54, "O 2p": 41, "Pu 6d": 3, "the rest": 1}, "shares_of_the_lowest_empty_state_percent": {"Pu 5f": 78, "O 2p": 16, "Pu 6d": 2, "the rest": 5}, "other_spins_edge_below_the_valence_band_top_eV": 0.22, "other_spins_edge_above_the_conduction_band_bottom_eV": 0.43, "top_and_bottom_have_opposite_spins": false}, "structure": {"cell": {"a": 7.313, "b": 7.421, "c": 7.52, "alpha": 63.34, "beta": 63.87, "gamma": 64.94}, "sites": [["K", "1a", 0, 0, 0], ["K", "1a", 0.3686, 0.3593, 0.1501], ["Rh", "1a", 0.8246, 0.5467, 0.5682], ["Pu", "1a", 0.3249, 0.5503, 0.568], ["Pu", "1a", 0.8218, 0.0472, 0.568], ["Pu", "1a", 0.8229, 0.5479, 0.0677], ["O", "1a", 0.1147, 0.8968, 0.5086], ["O", "1a", 0.1308, 0.493, 0.9035], ["O", "1a", 0.137, 0.488, 0.5024], ["O", "1a", 0.5124, 0.6043, 0.6396], ["O", "1a", 0.5171, 0.594, 0.2328], ["O", "1a", 0.5304, 0.2016, 0.6255], ["O", "1a", 0.7652, 0.4797, 0.8726], ["O", "1a", 0.7695, 0.8505, 0.5018], ["O", "1a", 0.7769, 0.8566, 0.8971], ["O", "1a", 0.8764, 0.238, 0.2383], ["O", "1a", 0.8825, 0.2429, 0.6308], ["O", "1a", 0.8911, 0.6054, 0.2638]], "relaxed_in": "r²SCAN+U (U = 1 eV on Pu)", "starting_structure": "a calculated one from the Alexandria database"}, "ground_state": {"method": "r²SCAN+U", "program": "dft", "energy_above_hull_meV_per_atom": 166, "magnetic_order": "ferromagnetic"}, "notes_on_the_results": {"notes": ["The highest energy at which K 3p holds most of the states is −12.87 eV, and the next band begins 6.20 eV above that.", "The remaining notes are on the crystal's structure and ground state.", "The crystal's relaxation began in space group R-3m with 18 atoms in the primitive cell, and didn't keep that symmetry.", "The ground state's moments on plutonium are the spins alone, without the orbital moments that spin–orbit coupling brings. The real moments on plutonium, and their order, may be quite different, or they may vanish.", "The electrons with a U may settle in several states, and this is the lowest that a search found in this cell."]}, "run_times": {"this_property": ["r²SCAN+U single point with density of states (36 atoms, 75 k-points, 405-point k-mesh for the density of states, spin-polarised): 14 min on 16 vCPUs (AMD EPYC)."]}}